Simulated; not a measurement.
{"formula": "C22H20N2O8", "space_group": "P-1", "property": "Bader charges", "method": {"name": "r²SCAN+rVV10, with Bader's analysis of the density", "program": "our DFT code", "known_error": "In our tests on over 100 crystals, our DFT code's and VASP's mean charges of an element differed by 0.01 e in the median, and by about 0.3 e at most, in perchlorates, where our DFT code's match a calculation with all the electrons."}, "notes": ["Sites are numbered by element in the order of the structure's list, and are given only where an element's atoms differ by 0.05 e or more.", "A Bader charge is not an oxidation state: in a salt it's usually smaller, and in an alloy it also counts how the atoms share the space.", "Our own script averages the atoms' charges, and gives any maximum of the density on a bond between two like atoms of a non-metal or metalloid to those atoms.", "The remaining notes are on the crystal's structure and ground state.", "In a crystal of molecules, the gap in r²SCAN+rVV10 was typically 35 to 45% narrower than by G₀W₀ in our tests."], "structure": {"cell": {"a": 6.139, "b": 7.41, "c": 11.123, "alpha": 90.72, "beta": 82.15, "gamma": 70.05}, "sites": [["C", "2i", 0.0077, 0.333, 0.1711], ["C", "2i", 0.0191, 0.1506, 0.8736], ["C", "2i", 0.0724, 0.7414, 0.2206], ["C", "2i", 0.0741, 0.7227, 0.713], ["C", "2i", 0.0697, 0.2453, 0.6684], ["C", "2i", 0.2258, 0.5377, 0.8421], ["C", "2i", 0.2519, 0.0286, 0.8572], ["C", "2i", 0.3017, 0.121, 0.6509], ["C", "2i", 0.3122, 0.5876, 0.7195], ["C", "2i", 0.392, 0.0125, 0.746], ["C", "2i", 0.457, 0.1025, 0.5308], ["H", "2i", 0.0003, 0.3326, 0.5953], ["H", "2i", 0.0915, 0.8354, 0.0396], ["H", "2i", 0.2292, 0.3566, 0.0323], ["H", "2i", 0.2529, 0.6448, 0.2069], ["H", "2i", 0.2218, 0.8477, 0.5288], ["H", "2i", 0.2335, 0.9467, 0.3951], ["H", "2i", 0.3277, 0.9473, 0.9308], ["H", "2i", 0.3658, 0.2057, 0.4692], ["H", "2i", 0.3885, 0.711, 0.4066], ["H", "2i", 0.4275, 0.0844, 0.2656], ["O", "2i", 0.0128, 0.1684, 0.3663], ["O", "2i", 0.2161, 0.284, 0.1098], ["O", "2i", 0.3197, 0.4303, 0.9188], ["O", "2i", 0.4979, 0.5344, 0.648], ["N", "2i", 0.3336, 0.8483, 0.4489]], "relaxed_in": "r²SCAN+rVV10", "starting_structure": "a measured one from the Crystallography Open Database"}, "values": {"mean_charges_e": {"C": 0.32, "H": 0.27, "O": -1.26, "N": -1.17}, "charges_of_unlike_sites_e": {"C1": 0.69, "C2": -0.04, "C3": -0.04, "C4": 0.9, "C5": -0.05, "C6": 0.95, "C7": -0.02, "C8": -0.05, "C9": 0.95, "C10": -0.05, "C11": 0.31, "H1": 0.05, "H2": 0.05, "H3": 0.67, "H4": 0.1, "H5": 0.51, "H6": 0.51, "H7": 0.07, "H8": 0.09, "H9": 0.52, "H10": 0.08}, "mean_basin_volumes_Å3": {"C": 9.1, "H": 4.6, "O": 17.9, "N": 12.2}}, "ground_state": {"method": "r²SCAN+rVV10", "program": "our DFT code", "energy_above_hull_meV_per_atom": 243, "magnetic_order": "none"}, "notes_on_the_results": {"notes": ["The basins leave out 2% of the cell, where the density is under 0.001 electrons per bohr³.", "The remaining notes are on the crystal's structure and ground state.", "Its volume ends 6% smaller than in the measured structure from which it began. The calculation leaves out thermal and zero-point expansion."]}, "run_times": {"this_property": ["Our DFT code, r²SCAN+rVV10 single point with Bader charges (52 atoms, 90 k-points): 30 s on 16 vCPUs (AMD EPYC)."]}}